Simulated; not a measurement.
{"fragment": "SiF2I", "formula": "SiF2I", "face": "Mo₃Si(110)", "about": "Part of a network of reactions for the thermal atomic layer deposition of Mo3Si on itself. The slab was cut from the crystal at rev-vdW-DF2's lattice (a = 4.891 Å), and is 6.7 Å thick, with its lowest 44% of atoms held and Si outermost. In rev-vdW-DF2 it had the lowest surface energy of 15 endings of 5 low-index faces that aren't polar, each in its smallest cell, at chemical potentials midway between those of the film's equilibria with its two neighbouring solids. In rev-vdW-DF2's tests of this slab with Cl, CO and an adatom, a finer k-mesh than the energies' moved an energy of adsorption by up to 0.008 eV (0.5%), a wider cell (where the site was the same) by 0.005 eV (0.3%), and more held layers by 0.05 eV (3.1%), where the percentages are of those energies' mean size.", "method": "Plane-wave PAW DFT. rev-vdW-DF2 made the structures and vibrations, from starts that learned potentials proposed, and r²SCAN+rVV10, optB88-vdW and RPBE are single points on those structures. optB88-vdW is close kin to rev-vdW-DF2, so their agreement shows little, and RPBE has no dispersion, so it binds large fragments too weakly. A star marks what is adsorbed. Each fragment is alone in its cell on a clean face, where a film that grows is crowded and rough. Energies are electronic, with no zero-point energy unless they say so. The slab is Mo48Si24, with its lowest 32 atoms held, in a cell of 1.35 nm² by 22.5 Å, with a dipole correction. Its k-mesh is 2×2 shifted for structures and 3×3 shifted for energies, which are extrapolated from a Gaussian smearing of 0.2 eV. Each energy had a search for lower electronic states. rev-vdW-DF2's also tested for a magnet, and the other methods have spin only where it found one. Free molecules and solids were relaxed in rev-vdW-DF2 too, in cells and meshes of their own, and each method has one cutoff for them and the slab. Atoms count as bonded within 1.22 times the sum of their covalent radii plus 0.1 Å, and hollows of different stacking aren't told apart. Wavenumbers are with the slab held still, so by the reduced mass the stretch of a bond to one of its atoms is too low, by up to about half where that atom is much the lighter.", "search": "The learned potential PET-MAD relaxed 112 starts, which were made by docking it at random sites. It then tried 64 changes to the lowest. Another learned potential relaxed 144 more starts. DFT relaxed 2 of the proposed structures.", "known_errors": ["Against 9 binding energies of H, O and small molecules on Ru, Rh and Ir, derived from measurements, the mean absolute error was 0.33 eV (29% of the mean size) in rev-vdW-DF2, 0.49 (43%) in r²SCAN+rVV10, 0.33 (29%) in optB88-vdW and 0.29 (25%) in RPBE. In rev-vdW-DF2, all of them were too strong. RPBE's error is mostly that of NH₃ and two alkanes, which it binds too weakly or not at all. In rev-vdW-DF2, 7 differences between them of over 0.2 eV (0.61 on average) were 25% off, and 100% had the right sign. So rev-vdW-DF2 missed our pass mark (0.2 eV and 25%, with differences under 50% off and 85% right in sign). Trends between faces are barely tested. No measured case had a halogen, a precursor or a large ligand, or was on Mo or a compound.", "A random 75 early fragments were searched again, about three times as hard and from another seed. In rev-vdW-DF2 that found a state over 0.1 eV lower (3% of a mean formation energy) in 6 of them, by at most 0.8 eV. The larger ones among them had had about 50 to 65 starts on PET-MAD, where later ones have 112."], "first_starts_that_became_something_else_on_PET-MAD": {"SiF2* + I*": 17, "SiFI* + F*": 2}, "formation_energy_eV": {"reaction": "2 HF(g) + SiH4(g) + HI(g) → SiF2I* + 3.5 H2(g)", "rev-vdW-DF2": -4.68, "r²SCAN+rVV10": -4.81, "optB88-vdW": -4.8, "RPBE": -3.59, "range": "1.22 eV, 27% of their mean size (0.13 eV without RPBE)", "signs": "agree"}, "in_rev-vdW-DF2": {"bonded": "Si to 1 Mo; I to 1 Mo", "bonds_to_the_slab_Å": {"Si2–Mo(s)": [2.49], "I4–Mo(s)": [2.93]}, "own_bonds_Å": {"F1–Si2": 1.61, "Si2–F3": 1.61, "Si2–I4": 2.71}, "bader_charge_e": -0.34, "bader_charges_e": {"F1": -0.87, "Si2": 1.77, "F3": -0.86, "I4": -0.38}, "work_function_eV": {"clean": 4.7, "with_it": 5.17}, "d_band_centre_of_the_bonded_atoms_when_clean_eV": -0.28, "largest_move_of_a_slab_atom_Å": 0.14, "wavenumbers_cm-1": "36 42 50 95 129 143 165 176 280 351 796 831", "poses_and_their_eV_above_it_on_the_structures_mesh": [["Si to 1 Mo; I to 1 Mo", 0.0], ["Si to 1 Mo; I to 1 Si", 0.33]], "structure_Å": "F1 0.00 0.00 2.92; Si2 1.33 -0.10 2.00; F3 2.44 0.58 2.96; I4 1.90 -2.72 2.44; Mo(s) 1.34 0.24 -0.46; Mo(s) 2.16 -2.82 -0.48"}, "run_times": ["a search for a fragment's poses with the learned potential PET-MAD (76 atoms): 530 s on 16 vCPUs (Intel Xeon).", "relaxations with a learned potential, and not DFT (76 atoms): 20 s on one shared H100.", "rev-vdW-DF2 relaxation of a slab, 3 runs (72 to 76 atoms): 31 to 194 s each on 16 vCPUs (AMD EPYC, Intel Xeon).", "rev-vdW-DF2 single point on a slab, with a search for lower electronic states, 3 runs (72 to 76 atoms): 19 to 334 s each on 16 vCPUs (AMD EPYC, Intel Xeon).", "r²SCAN+rVV10 single point on a slab, with a search for lower electronic states, 2 runs (72 to 76 atoms): 95 to 159 s each on 16 vCPUs (AMD EPYC).", "optB88-vdW single point on a slab, with a search for lower electronic states, 2 runs (72 to 76 atoms): 30 to 45 s each on 16 vCPUs (AMD EPYC).", "RPBE single point on a slab, with a search for lower electronic states, 2 runs (72 to 76 atoms): 39 to 48 s each on 16 vCPUs (AMD EPYC).", "rev-vdW-DF2 force constants of an adsorbate by finite differences in the DFT code (76 atoms): 535 s on 16 vCPUs (Intel Xeon)."]}